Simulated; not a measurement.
{"formula": "PtBi2", "space_group": "Pa-3", "property": "Seebeck coefficient against doping and temperature", "of": {"carriers": "electrons"}, "method": {"name": "Boltzmann equation at a constant relaxation time, on HSE06's bands with spin–orbit coupling, as our own script fitted them to its levels and r²SCAN's", "program": "The DFT code and BoltzTraP2 26.3.1", "known_error": "In our tests on five undoped semimetals at 300 K, it had the wrong sign in two, and missed the measured coefficients by 8 to 79 μV/K, while it gave another, Fe₂VAl, a false gap of about 1 eV. In later tests with the DFT code on ScAs and WSi₂, whose bands overlap by over 1 eV, it had the right signs, and missed their small coefficients by up to 7 μV/K. Our only test on a doped crystal whose bands overlap by over 0.1 eV in r²SCAN was Cu₃SbSe₄, which is really a semiconductor, and there it missed measured coefficients by up to 370 μV/K."}, "notes": ["BoltzTraP2 interpolated the bands from 569 k-points that symmetry leaves distinct, and misses further points near the edges by about 2 meV.", "Each mass is that of one parabolic band with as many electrons and the same conductivity or Seebeck coefficient. Those are of the electrons alone, and count the undoped crystal's own among them.", "While one sign of carrier conducts, the coefficient depends on how the relaxation time changes with energy, and not on its length. The second set of values has scattering in proportion to the density of states, which in doped crystals missed measurements by more, nearly always falling short, and sometimes had the wrong sign. Among undoped semimetals it had the measured sign in CoSi, NbP, NbAs, TaAs and ScAs, but on r²SCAN's bands not in Fe₂VAl.", "Doping only moves the Fermi level in the static crystal's bands, which is crude at 10²¹ per cm³. Phonon drag and polarons are left out, and whether the crystal can be so doped or so heated isn't calculated.", "The remaining notes are on the crystal's structure and ground state.", "A real form can lie above another if it is made at high pressure or temperature. DFT can also misrank two forms, as r²SCAN puts rutile above anatase, and hcp Co above bcc."], "caution": "Some of these results are doubtful; see the notes after them.", "structure": {"cell": {"a": 6.734}, "sites": [["Pt", "4a", 0, 0, 0], ["Bi", "8c", 0.3709, 0.3709, 0.3709]], "relaxed_in": "r²SCAN+rVV10", "starting_structure": "a measured one from the Crystallography Open Database"}, "values": {"net_doping_per_cm3": [1e+18, 1e+19, 1e+20, 1e+21], "seebeck_coefficient_microvolt_per_K": {"300 K": [7, 7, 5, -14], "600 K": [13, 13, 10, -25], "900 K": [9, 9, 6, -32]}, "seebeck_coefficient_with_scattering_by_density_of_states_microvolt_per_K": {"300 K": [-9, -9, -7, -2], "600 K": [-19, -18, -17, -4], "900 K": [-23, -23, -22, -8]}, "conductivity_over_relaxation_time_1e18_per_ohm_m_s": {"300 K": [97, 97, 96, 100], "600 K": [100, 100, 100, 110], "900 K": [110, 110, 110, 120]}, "undoped_seebeck_coefficient_microvolt_per_K": {"300 K": 7, "600 K": 13, "900 K": 9}, "undoped_seebeck_coefficient_with_scattering_by_density_of_states_microvolt_per_K": {"300 K": -9, "600 K": -19, "900 K": -23}, "undoped_conductivity_over_relaxation_time_1e18_per_ohm_m_s": {"300 K": 97, "600 K": 100, "900 K": 110}, "undoped_carriers_of_each_sign_per_cm3": {"300 K": 3.6e+20, "600 K": 4.2e+20, "900 K": 5.3e+20}, "fermi_level_above_the_conduction_band_bottom_eV": {"300 K": [0.26, 0.26, 0.27, 0.44], "600 K": [0.27, 0.27, 0.28, 0.43], "900 K": [0.28, 0.28, 0.29, 0.43]}, "conductivity_mass_in_electron_masses": {"300 K": [0.29, 0.29, 0.29, 0.31], "600 K": [0.29, 0.29, 0.29, 0.32], "900 K": [0.3, 0.3, 0.31, 0.34]}, "seebeck_mass_in_electron_masses": {"300 K": [0.87, 0.87, 0.9, 1.0], "600 K": [0.91, 0.91, 0.92, 1.0], "900 K": [0.95, 0.95, 0.96, 1.0]}, "highest_power_factor_over_relaxation_time_1e10_W_per_m_K2_s": {"300 K": 2.1, "600 K": 7.1, "900 K": 12}, "doping_at_that_power_factor_per_cm3": {"300 K": 1e+21, "600 K": 1e+21, "900 K": 1e+21}, "seebeck_coefficient_at_that_power_factor_microvolt_per_K": {"300 K": -14, "600 K": -25, "900 K": -32}, "overlap_of_these_bands_eV": 0.5}, "ground_state": {"method": "r²SCAN+rVV10", "program": "dft", "energy_above_hull_meV_per_atom": 7, "magnetic_order": "none"}, "notes_on_the_results": {"notes": ["The bands are r²SCAN's, corrected by a fit to HSE06's own levels at 46 k-points. Near the edges the fit misses a point that is left out of it by about 5 meV, on average.", "The bands have an overlap of 0.50 eV, against an overlap of 0.47 eV in r²SCAN with spin–orbit coupling. A narrow gap or an overlap can change much with the method, and these results with it.", "Within 0.3 eV of their bottom, the conduction bands have minima at R (one valley), at a point near k = (0.4, 0.4, 0.4) (8 valleys, 0.04 eV higher), at Γ (one valley, 0.10 eV higher) and at R (one valley, shared by 3 bands, 0.27 eV higher). Here k is in the reciprocal axes of the conventional cell. Valleys with a barrier of under 15 meV between them count as one.", "If the real crystal has a gap, even HSE06 may leave it too narrow or closed, since the structure was relaxed without one, which can move the bonds that set it.", "The undoped crystal's own electrons and holes change the coefficient by 10 μV/K or more up to 10²¹ per cm³ at 300 K, up to 10²¹ at 600 K and up to 10²¹ at 900 K, and the second set's often at heavier doping and lower temperature too. Those values, of which some even have their sign reversed, hang on the overlap, and on giving electrons and holes the same relaxation time.", "The undoped values hang on the overlap, and the coefficient above all on the assumption that electrons and holes have the same relaxation time. At 300, 600 and 900 K the two sets disagree even in its sign, so the bands alone don't settle it.", "The highest power factor is sought among the dopings of 10¹⁷ to 10²¹ per cm³ that give the coefficient the carriers' own sign, and leave the Fermi level within 0.5 eV of the overlap. At 300, 600 and 900 K it is still rising at one of those limits. At 300, 600 and 900 K its coefficient is under 100 μV/K in size, so the carriers' own conduction of heat would leave a poor thermoelectric.", "The remaining notes are on the crystal's structure and ground state.", "The crystal lies 7 meV per atom above another structure of this formula, one from the Materials Project in space group Pbca.", "Spin–orbit coupling takes the ground state's density of states at the Fermi level from 0.27 to 0.20 per eV per atom."]}, "run_times": {"this_property": ["r²SCAN single point, 2 runs (12 atoms): 7 s (32 k-points) and 18 s (432 k-points) on 4 vCPUs (AMD EPYC).", "r²SCAN single point with band energies, 2 runs (12 atoms, 128 k-points): 10 s (bands at 58 k-points) and 15 s (bands at 165 k-points) on 16 vCPUs (AMD EPYC).", "r²SCAN single point with band energies, 2 runs (12 atoms, 128 k-points, bands at 27 k-points): 17 to 20 s each on 4 vCPUs (AMD EPYC).", "r²SCAN+SOC single point with band energies, 14 runs (12 atoms, 250 k-points): from 26 s (bands at 4 k-points) to 66 s (bands at 63 k-points) on 16 vCPUs, summing to 11 min.", "Gaussian-process model of a hybrid's correction to the bands, 4 runs: 3 s each on 4 vCPUs (AMD EPYC), summing to 12 s.", "HSE06+SOC single point with band energies, 7 runs (12 atoms, 3×3×3 k-mesh, bands at 6 k-points, light settings): 68 to 95 s each on 32 vCPUs (AMD EPYC), summing to 9.3 min.", "BoltzTraP2, band interpolation and Boltzmann transport (12 atoms, 12 bands, 569 irreducible k-points): 12 s on 4 vCPUs (AMD EPYC).", "BoltzTraP2, band interpolation and search for valleys (12 atoms, 12 bands, 569 irreducible k-points): 9 s on 4 vCPUs (AMD EPYC).", "Together these used 8.0 vCPU-hours."]}}